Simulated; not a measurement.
{"material": "monolayer MoSSe (Se side down) on Sc(0001)", "family": "contacts to monolayer semiconductors", "design": {"channel": "Se-down-MoSSe", "contact": "Sc", "face": null}, "system": "monolayer MoSSe (Se side down) on Sc(0001)", "channel": "MoSSe (Se side down)", "contact": "Sc", "contact_structure": "hcp", "contact_face": "(0001)", "method": "One unstrained sheet on a slab of the contact, relaxed in r²SCAN+rVV10 by our DFT code, with 0.1 eV of Gaussian smearing, from a structure that the learned potential PET-MAD had chosen and relaxed. The free sheet's HSE06 band edges, with spin–orbit shifts from r²SCAN in VASP, are placed by the electrostatic potential at the sheet's innermost atoms. The values are the cells' weighted mean.", "check_against_measurements": {"summary": "Against published spectra of 18 monolayers on clean conductors (such as those of Bruix et al.), hole barriers were 0.20 eV off (root mean square, and 0.64 at worst), and the change from one channel to another 0.13 eV off, while three monolayer transistors' electron barriers (Xing et al. and Liu et al.) were 0.16 to 0.63 eV under the calculated ones. The change from one contact to another is much less sure: in those spectra it was 0.23 eV off, no better than predicting no change (0.20), and in devices, mostly of thicker flakes that were calculated as one sheet, it was 0.34 eV off against 0.42, a gain that rests on one laboratory's series, with only 5 of 14 large calculated changes measured at half their size or more. One more measured contact gave no result, as its relaxation didn't settle. A later comparison, with one spectrum each of MoSSe, WSSe, PtTe₂, phosphorene, arsenene and PbI₂ (such as that of Sakano et al.), was worse: their hole barriers were 0.38 eV off (0.73 for phosphorene), and a change of channel 0.41 eV, against 0.73 for predicting none. Beyond those, only the dichalcogenides of Mo and W, PtSe₂, InSe and GaSe were compared. The other properties, the metallic compounds and most of the other contacts weren't.", "properties": {"electron barrier": {"bar": "missed, with an error of 0.23 eV in a change of contact in spectra, against 0.20 for predicting no change, though it met the bar in devices and, over all the spectra, for a change of channel", "least_change_taken_as_resolved": "0.45 eV"}, "hole barrier": {"bar": "missed, with an error of 0.23 eV in a change of contact in spectra, against 0.20 for predicting no change, though it met the bar in devices and, over all the spectra, for a change of channel", "least_change_taken_as_resolved": "0.45 eV"}}, "failed": {"a barrier's change between two contacts, against spectra": "an error in a change of 0.23 eV, against a bar of 0.40 and 0.20 for predicting no change, though it beat that against devices"}}, "limits": "This is an ideal, clean and static contact to an undoped sheet, unlike a metal that is evaporated straight onto one. The free sheet's edges are moved rigidly, which leaves out the contact's screening of the gap and the mixing of their states. Barriers read from transistors can be far lower. Only pure Fe, Co and Ni have spin, and no charge density wave is looked for, though a contact's free top layer can relax into one. The sheet can shift one thin slab's work function by up to about 0.3 eV.", "notes": ["its edges are moved with the potential at its middle, so once carriers enter a band that lies on one side, the barriers can be off by about 0.3 eV"], "caution": "Some of these results are doubtful; see the notes after them.", "definitions": "The electron barrier is the sheet's conduction edge less the Fermi level, and the hole barrier the Fermi level less its valence edge. The spacing is between the two facing planes of atoms. The work of separation parts the two without letting either relax.", "free_sheet": {"structure": "Janus 2H", "lattice_A": [3.237, 3.237], "ionisation_energy_eV": 5.588, "electron_affinity_eV": 3.641}, "values": {"electron_barrier_eV": 0.663, "hole_barrier_eV": 1.284, "work_function_of_slab_underside_eV": 3.861, "vacuum_level_change_on_adding_sheet_eV": 1.143, "rigid_work_of_separation_J_per_m2": 2.289, "spacing_between_outer_planes_A": 2.017}, "cells": [{"contact_thickness": "4 planes", "contact_strains": [-0.0249, -0.0249], "area_A2": 9.07, "weight": 0.5, "values": {"electron_barrier_eV": 0.665, "hole_barrier_eV": 1.282, "work_function_of_slab_underside_eV": 3.816, "vacuum_level_change_on_adding_sheet_eV": 1.189, "rigid_work_of_separation_J_per_m2": 2.281, "spacing_between_outer_planes_A": 2.018}, "largest_force_eV_per_A": 0.018, "structure_from_learned_potential": {"cell_A": [[3.237, 0.0, 0.0], [-1.618, 2.803, 0.0], [0.0, 0.0, 27.165]], "symbols": ["Mo", "S", "Se", "Sc", "Sc", "Sc", "Sc"], "positions_A": [[1.615, 2.787, 18.644], [1.615, 4.655, 20.165], [1.617, 4.659, 16.84], [0.001, -0.009, 14.852], [0.0, 1.869, 12.237], [0.0, 0.0, 9.591], [0.0, 1.869, 7.0]]}, "structure_after_dft": {"cell_A": [[3.237, 0.0, 0.0], [-1.618, 2.803, 0.0], [0.0, 0.0, 27.165]], "symbols": ["Mo", "S", "Se", "Sc", "Sc", "Sc", "Sc"], "positions_A": [[1.616, 2.795, 18.652], [1.616, 4.664, 20.163], [1.616, 4.664, 16.859], [-0.002, -0.006, 14.842], [0.0, 1.869, 12.204], [0.0, 0.0, 9.588], [0.0, 1.869, 7.014]]}}, {"contact_thickness": "5 planes", "contact_strains": [-0.0249, -0.0249], "area_A2": 9.07, "weight": 0.5, "values": {"electron_barrier_eV": 0.661, "hole_barrier_eV": 1.286, "work_function_of_slab_underside_eV": 3.905, "vacuum_level_change_on_adding_sheet_eV": 1.097, "rigid_work_of_separation_J_per_m2": 2.297, "spacing_between_outer_planes_A": 2.017}, "largest_force_eV_per_A": 0.027, "structure_from_learned_potential": {"cell_A": [[3.237, 0.0, 0.0], [-1.618, 2.803, 0.0], [0.0, 0.0, 29.837]], "symbols": ["Mo", "S", "Se", "Sc", "Sc", "Sc", "Sc", "Sc"], "positions_A": [[1.617, 2.789, 21.316], [1.618, 4.658, 22.837], [1.619, 4.66, 19.514], [0.002, -0.009, 17.525], [0.0, 1.869, 14.912], [0.0, 0.0, 12.25], [0.0, 1.869, 9.586], [0.0, 0.0, 7.0]]}, "structure_after_dft": {"cell_A": [[3.237, 0.0, 0.0], [-1.618, 2.803, 0.0], [0.0, 0.0, 29.837]], "symbols": ["Mo", "S", "Se", "Sc", "Sc", "Sc", "Sc", "Sc"], "positions_A": [[1.617, 2.796, 21.315], [1.617, 4.664, 22.825], [1.617, 4.665, 19.521], [-0.0, -0.005, 17.504], [0.0, 1.869, 14.868], [0.0, 0.0, 12.271], [0.0, 1.869, 9.622], [0.0, 0.0, 7.01]]}}], "notes_on_the_results": {"notes": ["the sheet is polar, so its ionisation energy and affinity are those of the side that faces the contact; on the free sheet's far side the vacuum level differs from that side's by +0.74 eV, in r²SCAN", "the sheet is bound by over 2 J/m², so mixed states probably fill its gap, and the barriers only say where the free sheet's edges would lie"]}, "run_times": ["starting structure from the learned potential PET-MAD, 2 runs (7 to 8 atoms): 19 to 22 s each on 16 vCPUs (AMD EPYC).", "r²SCAN+rVV10 relaxation in our DFT code, 2 runs (7 to 8 atoms): 17 to 49 s each on 16 vCPUs (AMD EPYC).", "r²SCAN+rVV10 single point in our DFT code, 2 runs (7 to 8 atoms): 23 to 67 s each on 16 vCPUs (AMD EPYC, Intel Xeon).", "r²SCAN+rVV10 single points on the whole and its two parts in our DFT code, 2 runs (7 to 8 atoms): 29 to 79 s each on 16 vCPUs (AMD EPYC)."]}